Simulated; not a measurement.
{"formula": "Ba8NiAu2Zn", "space_group": "P2/m", "property": "electric field gradients and quadrupole couplings", "method": {"name": "r²SCAN", "program": "our DFT code", "known_error": "These runs use our DFT code's usual PAW data, as the ground state did."}, "notes": ["The gradients are for atoms at rest. Vzz is the tensor's principal value of largest size. A coupling is the size of eQVzz/h, for the isotope's tabulated quadrupole moment Q (Stone, IAEA, INDC(NDS)-0833, 2021). A site's number counts its element's sites in the structure's order.", "Spin–orbit coupling is left out, which can move the gradients at and beside Au. In our tests it moved some heavy elements' by next to nothing, and Bi's in Bi₂Se₃ by over half.", "At Ba1, Ba2, Ba3, Ni and Zn, a coarser mesh of k-points may change the gradient by up to a quarter, or by 0.04 × 10²¹ V/m² where it is small.", "The gradients are those of the magnetic state, whose order, uneven filling of the orbitals or slight distortion can give a site a gradient or an asymmetry that the structure's symmetry forbids. Where it makes a site's atoms differ, the largest is given. An NQR line leaves out the hyperfine field of that order, which would split it."], "caution": "Some of these results are doubtful; see the notes after them.", "structure": {"cell": {"a": 7.67, "b": 9.694, "c": 7.806, "beta": 91.12}, "sites": [["Ba", "2m", 0.277, 0, 0.6958], ["Ba", "2n", 0.2896, 0.5, 0.6822], ["Ba", "4o", 0.2085, 0.2303, 0.184], ["Ni", "1a", 0, 0, 0], ["Au", "2l", 0.5, 0.246, 0.5], ["Zn", "1b", 0, 0.5, 0]], "relaxed_in": "r²SCAN", "starting_structure": "a calculated one from the Alexandria database"}, "values": {"sites": {"Ba1": {"Vzz_1e21_V_per_m2": -5.74, "asymmetry": 0.94, "isotope": "137Ba", "quadrupole_coupling_size_MHz": 32.8, "highest_NQR_line_MHz": 18.6}, "Ba2": {"Vzz_1e21_V_per_m2": 6.81, "asymmetry": 0.48, "isotope": "137Ba", "quadrupole_coupling_size_MHz": 38.9, "highest_NQR_line_MHz": 20.2}, "Ba3": {"Vzz_1e21_V_per_m2": 4.78, "asymmetry": 0.78, "isotope": "137Ba", "quadrupole_coupling_size_MHz": 27.3, "highest_NQR_line_MHz": 14.9}, "Ni": {"Vzz_1e21_V_per_m2": -1.76, "asymmetry": 0.06, "isotope": "61Ni", "quadrupole_coupling_size_MHz": 6.89, "highest_NQR_line_MHz": 3.45}, "Au": {"Vzz_1e21_V_per_m2": 2.16, "asymmetry": 0.52, "Vzz_axis": "along b", "isotope": "197Au", "quadrupole_coupling_size_MHz": 28.6, "highest_NQR_line_MHz": 14.9}, "Zn": {"Vzz_1e21_V_per_m2": 1.89, "asymmetry": 0.67, "isotope": "67Zn", "quadrupole_coupling_size_MHz": 5.58, "highest_NQR_line_MHz": 1.56}}}, "ground_state": {"method": "r²SCAN", "program": "our DFT code", "energy_above_hull_meV_per_atom": null, "magnetic_order": "ferromagnetic", "kind_of_order_is_decided_in_this_method": false}, "notes_on_the_results": {"notes": ["At Au, a coarser mesh of k-points changes the gradient by 8%.", "The gradient at Au is less sure than the known error says. Those of linear gold(I) were 11 to 38% too small, and those of square-planar gold(III) up to 1.9 mm/s off, most of all where the measured one is near zero.", "The gradient at Ni is less sure than the known error says. In our repeats of gradients over 0.3 × 10²¹ V/m² that passed our other checks, our DFT code's and VASP's sizes differed by over a quarter at 17 of 48 sites of Ni, against 4% of the sites of most other elements.", "Where the asymmetry is near 1, Vzz's sign and axis say little.", "The remaining notes are on the crystal's structure and ground state.", "The magnetic order is undecided, since no order with opposed spins was tried. DFT often gives a metal weak moments that the real one lacks, so this one's may not be real.", "We don't give the energy above the hull, which is in doubt."]}, "run_times": {"this_property": ["Our DFT code, r²SCAN single point with electric field gradients (12 atoms, 320 k-points, spin-polarised): 6.4 min on 16 vCPUs (Intel Xeon).", "Our DFT code, r²SCAN single point with electric field gradients on a coarser k-mesh as a check (12 atoms, 150 k-points, spin-polarised): 4.1 min on 16 vCPUs (Intel Xeon).", "Together these used 2.8 vCPU-hours."]}}